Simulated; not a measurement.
{"formula": "K2HgNpCl6", "space_group": "R3", "property": "relaxed structure and formation energy", "method": {"name": "r²SCAN+rVV10", "program": "dft", "known_error": "On compounds of Pa to Cm in our tests, with or without rVV10, it missed over 50 measured formation enthalpies by 0.07 to 0.08 eV per atom and 147 volumes by 2.2% on average."}, "notes": ["A learned potential took the relaxation's first steps, and DFT finished it. No distortion of lower symmetry was looked for, except any that an order of spins or orbitals brings, so the crystal may be unstable against one.", "The values with spin–orbit coupling rest on a further run, with no atom moved and the spins started along c. All the others leave it out. With Pa to Cm we haven't tested the coupling's effect on the formation energy against measurement, and it can differ much between functionals and between programs.", "The hull is built from a list of measured and predicted phases of these elements, in the same method. Most of those were relaxed by a learned potential and then loosely by DFT, which in a few left the potential's cell as it was.", "In our tests the cohesive energies of Th to Cm missed by up to 1 eV per atom.", "A label such as K1 counts that element's sites, in the structure's order.", "The formation energy is relative to bcc K, solid Hg, α-Np and Cl₂ molecules.", "Our list of phases has no other structure of this formula, so none was compared.", "A partly filled 5f shell has several states in r²SCAN, and a calculation can end in one that is up to 0.1 eV per atom above the lowest, with another gap and another ranking of the magnetic orders.", "The moments on neptunium are the spins alone, without the orbital moment, which opposes the spin and is usually as large or larger. The real moments on neptunium, and their order, may be quite different, or they may vanish.", "Neptunium has no stable isotope, so this crystal is radioactive.", "With spin–orbit coupling a gap in r²SCAN+rVV10 is usually too narrow, so it needn't be nearer the real one than the gap without.", "r²SCAN+rVV10 can choose the wrong magnetic order, or give one to a crystal that really has none."], "caution": "Some of these results are doubtful; see the notes after them.", "values": {"formation_energy_eV_per_atom": -1.989, "energy_above_hull_meV_per_atom": 120, "cohesive_energy_eV_per_atom": 3.53, "band_gap_eV": 1.64, "gap_is_direct": false, "least_direct_gap_eV": 1.7, "density_g_per_cm3": 3.42, "volume_Å3_per_atom": 35.38, "magnetic_order": "ferromagnetic", "kind_of_order_is_decided_in_this_method": false, "net_moment_μB_per_formula_unit": 3.0, "formation_energy_with_spin_orbit_eV_per_atom": -1.978, "band_gap_with_spin_orbit_eV": 1.54, "dimensions_of_bonding": 3, "is_polar": true, "nearest_neighbours_Å": {"Np–Cl": 2.61, "K–Cl": 3.08, "Hg–Cl": 3.54}, "neighbours": {"K1": "6 Cl (3 at 3.10 and 3 at 3.13 Å) and 1 Hg at 3.62 Å", "K2": "6 Cl (3 at 3.08 and 3 at 3.20 Å)", "Hg": "6 Cl (3 at 3.54 and 3 at 3.82 Å) and 1 K at 3.62 Å [HgCl₆ octahedron, angles 83 to 97°]", "Np": "6 Cl at 2.61 Å [NpCl₆ octahedron]", "Cl1": "1 Np at 2.61 Å, 2 K at 3.10 and 3.20 Å and 1 Hg at 3.54 Å", "Cl2": "1 Np at 2.61 Å, 2 K at 3.08 and 3.13 Å and 1 Hg at 3.82 Å"}, "shortest_distances_of_other_pairs_Å": {"K–Np": 3.99}, "lowest_mixture_of_other_formulas": [{"formula": "K2NpCl5", "space_group": "Pnma", "share_of_atoms": 0.8, "formation_energy_eV_per_atom": -2.452, "structure_is_by_analogy": true}, {"formula": "HgCl", "space_group": "I4/mmm", "share_of_atoms": 0.2, "formation_energy_eV_per_atom": -0.738, "structure_is_from": "the Materials Project"}], "energy_above_that_mixture_meV_per_atom": 120}, "structure": {"cell": {"a": 7.475, "c": 21.931}, "sites": [["K", "3a", 0, 0, 0], ["K", "3a", 0, 0, 0.4693], ["Hg", "3a", 0, 0, 0.1649], ["Np", "3a", 0, 0, 0.6512], ["Cl", "9b", 0.0592, 0.7555, 0.5797], ["Cl", "9b", 0.0684, 0.3594, 0.3853]], "relaxed_in": "r²SCAN+rVV10", "before_relaxation": {"source": "a calculated one from the Alexandria database", "space_group": "R3", "cell": {"a": 7.831, "c": 22.001}, "sites": [["K", "3a", 0, 0, 0], ["K", "3a", 0, 0, 0.473], ["Hg", "3a", 0, 0, 0.1746], ["Np", "3a", 0, 0, 0.6627], ["Cl", "9b", 0.0434, 0.7586, 0.5906], ["Cl", "9b", 0.0661, 0.3768, 0.3957]]}}, "notes_on_the_results": {"notes": ["Through its 6 Cl, Hg shares corners with 6 Np. Through its 6 Cl, Np shares corners with 6 Hg. That count leaves out K.", "The magnetic order is undecided, since the lowest states are too close to rank with confidence. The spins lie 7.5 Å or more apart and hardly couple, so they would be paramagnetic at all but the lowest temperatures.", "The gap depends on the order: in r²SCAN+rVV10 and on the same k-points, another state, with opposed spins and no net moment, has a gap that is 0.08 eV wider.", "The band gap is indirect, from the zone-boundary point k = (0, 0, 1.5) to the zone-boundary point k = (0, 0.5, 1). Both edges of the gap belong to the majority spin. The least direct gap within one spin lies at the zone-boundary point k = (0, 0, 1.5). r²SCAN puts the filled 5f levels of neptunium too high and the empty ones too low, so the real gap may be much wider than r²SCAN's, as it was by 1.5 to 2 eV in our tests of three dioxides. Here k is in the reciprocal axes of the conventional cell."]}, "run_times": {"relaxation_and_ground_state": ["The learned potential PET-OMat, first guess at the structure, which DFT may not use (10 atoms): 12 s on 4 vCPUs (Intel Xeon).", "r²SCAN+rVV10 single point, 4 runs (10 atoms): from 42 s (25 k-points, spin-polarised, light settings) to 2.5 min (3×3×3 k-mesh, spin-polarised) on 4 vCPUs (Intel Xeon), summing to 5.0 min.", "r²SCAN+rVV10 single point, 3 runs (20 atoms, 16 k-points, spin-polarised, light settings): 41 to 92 s each on 16 vCPUs (Intel Xeon), summing to 3.1 min.", "r²SCAN+rVV10 relaxation, 3 runs (spin-polarised): from 63 s (10 atoms, 100 k-points, 2 steps) to 4.1 min (10 atoms, 3×3×3 k-mesh, 15 steps) on 16 vCPUs, summing to 6.5 min.", "r²SCAN+rVV10 single point with band energies, 2 runs (10 atoms, 100 k-points, spin-polarised): 63 s (bands at 47 k-points) and 64 s (bands at 53 k-points) on 16 vCPUs (Intel Xeon).", "r²SCAN+rVV10 single point with band energies (10 atoms, 25 k-points, bands at 14 k-points, spin-polarised): 2.5 min on 4 vCPUs (Intel Xeon).", "r²SCAN+rVV10+SOC single point with band energies, 2 runs (10 atoms, 25 k-points): 1.9 min (bands at 14 k-points) and 7.6 min (with a search for the band edges over many further k-points) on 16 vCPUs.", "Together these used 6.2 vCPU-hours."]}}